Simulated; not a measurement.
{"formula": "Li5Fe5Ti2O12", "space_group": "C2", "property": "magnetic ground state among collinear orders", "method": {"name": "r²SCAN+U (U = 2.5 eV on Fe and 1.4 eV on Ti)", "program": "dft", "known_error": "On oxides and halides with a U in our tests, it told rightly whether a magnet has a net moment or is an antiferromagnet in 158 of 184, missed measured ordered moments by 0.3 μB on average, and gave an order to 10 of 11 that really have none. Its competing phases and elements may have used any of our builds. Put on one zero, their energies agreed within 0.13 meV per atom in nine of ten, but about one magnetic run in fifty ended in another state."}, "notes": ["The moments are spins alone, and a site's is that within a sphere whose radius is about 0.4 of its atom's shortest bond.", "A label such as Fe1 counts that element's sites, in the structure's order.", "In our tests on oxides, the gap in r²SCAN with a U missed measured ones by 0.5 eV on average, and was about as often too wide as too narrow."], "caution": "Some of these results are doubtful; see the notes after them.", "structure": {"cell": {"a": 5.142, "b": 9.008, "c": 9.951, "beta": 101.16}, "sites": [["Li", "2a", 0, 0, 0], ["Li", "4c", 0.2507, 0.8309, 0.248], ["Li", "4c", 0.2486, 0.0036, 0.7539], ["Fe", "2a", 0, 0.3351, 0], ["Fe", "2b", 0, 0.4981, 0.5], ["Fe", "2b", 0, 0.8376, 0.5], ["Fe", "4c", 0.2508, 0.1632, 0.2481], ["Ti", "2a", 0, 0.6637, 0], ["Ti", "2b", 0, 0.1596, 0.5], ["O", "4c", 0.111, 0.0144, 0.3724], ["O", "4c", 0.1202, 0.3227, 0.3875], ["O", "4c", 0.1048, 0.5037, 0.8867], ["O", "4c", 0.1293, 0.8164, 0.8813], ["O", "4c", 0.1462, 0.6631, 0.3824], ["O", "4c", 0.1426, 0.1763, 0.8873]], "relaxed_in": "r²SCAN+U (U = 2.5 eV on Fe and 1.4 eV on Ti)", "starting_structure": "a calculated one from the Materials Project"}, "values": {"magnetic_order": "antiferromagnetic", "kind_of_order_is_decided_in_this_method": true, "net_moment_μB_per_formula_unit": 0.0, "site_moments_μB": {"Fe1": [3.98, -3.98], "Fe2": [3.45, -3.45], "Fe3": [3.42, -3.42], "Fe4": [3.4, -3.4], "O1": [0.05, -0.05], "O2": [0.04, -0.04], "O3": [0.07, -0.07], "O4": [0.15, -0.15], "O5": [0.11, -0.11], "O6": [0.13, -0.13]}, "list_of_orders": [{"order": "the ground state's order (spins opposed in all of the Fe2–Fe3 pairs at 2.95 Å, none of the Fe2–Fe4 pairs at 2.98 Å, none of the Fe1–Fe4 pairs at 2.99 Å, none of the Fe3–Fe4 pairs at 3.03 Å, all of the Fe1–Fe4 pairs at 4.21 Å, all of the Fe3–Fe4 pairs at 4.22 Å and all of the Fe2–Fe4 pairs at 4.28 Å)", "energy_meV_per_magnetic_atom": -31}, {"order": "spins opposed in none of the Fe2–Fe3 pairs at 2.95 Å, all of the Fe2–Fe4 pairs at 2.98 Å, all of the Fe1–Fe4 pairs at 2.99 Å, all of the Fe3–Fe4 pairs at 3.03 Å, all of the Fe1–Fe4 pairs at 4.21 Å, all of the Fe3–Fe4 pairs at 4.22 Å and all of the Fe2–Fe4 pairs at 4.28 Å", "energy_meV_per_magnetic_atom": -21}, {"order": "spins opposed in none of the Fe2–Fe3 pairs at 2.95 Å, none of the Fe2–Fe4 pairs at 2.98 Å, none of the Fe1–Fe4 pairs at 2.99 Å, all of the Fe3–Fe4 pairs at 3.03 Å, all of the Fe1–Fe4 pairs at 4.21 Å, none of the Fe3–Fe4 pairs at 4.22 Å and all of the Fe2–Fe4 pairs at 4.28 Å", "energy_meV_per_magnetic_atom": -18.7}, {"order": "parallel spins", "energy_meV_per_magnetic_atom": 0}]}, "ground_state": {"method": "r²SCAN+U", "program": "dft", "energy_above_hull_meV_per_atom": 28}, "notes_on_the_results": {"notes": ["By their coarse meshes of k-points, the list's energies can be several meV off.", "The lowest calculated mixture of competing phases rests on the fitted energy of Fe, with which that metal's compounds are usually off by 0.1 eV for each of its atoms, and seldom by over 0.3. Alloys and other metal-rich compounds of Fe are left out in r²SCAN+U, and one of them might lower the mixture.", "Spins are opposed in all of the Fe2–Fe3 pairs at 2.95 Å and in none of the Fe2–Fe4 pairs at 2.98 Å. The spins form alternating (1 0 −1) layers, 2.4 Å apart. The pairs that O bridges at over 140° are Fe–O–Fe at 4.21 Å (172 to 173°) and 4.28 Å (172°), all opposed.", "This is the lowest state found from 22 collinear starts. The list's distances and energies, per Fe, are from rougher runs with fewer k-points, on the structure relaxed from parallel spins. With the full k-points, and relaxed only where that promised a gain, this state lies 31 meV per Fe below parallel spins. Relaxing this order promised next to no gain, so its structure is the one to which the parallel start relaxed. The list leaves out further states, from −17.9 up.", "The electrons with a U may settle in several states, and this is the lowest that a search found in this cell."]}}